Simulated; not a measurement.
{"formula": "Y6Rh2Sn", "space_group": "Immm", "property": "Mössbauer parameters", "of": {"nucleus": "119Sn"}, "method": {"name": "r²SCAN", "program": "dft", "known_error": "In our tests its isomer shifts missed 27 measured ones by 0.12 mm/s on average, and its splittings were typically a quarter off, and too large for tin(II)."}, "notes": ["The parameters are for atoms at rest. Velocities are for the γ ray of 23.87 keV. The splitting has the sign of eQVzz, for the excited level's tabulated quadrupole moment Q of −132 mb (Stone, IAEA, INDC(NDS)-0833, 2021). A site's number counts its element's sites in the structure's order.", "The isomer shift is against CaSnO₃ or SnO₂, from the density at the nucleus by a straight line that is fitted to the measured shifts of 27 sites. How well it ranks similar crystals hasn't been tested.", "Spin–orbit coupling is left out, which can move the gradients at and beside Sn. In our tests it moved some heavy elements' by next to nothing, and Bi's in Bi₂Se₃ by over half."], "structure": {"cell": {"a": 9.493, "b": 9.741, "c": 10.262}, "sites": [["Y", "8l", 0, 0.296, 0.2357], ["Y", "8m", 0.1898, 0, 0.1711], ["Y", "8n", 0.2862, 0.3194, 0], ["Rh", "4g", 0, 0.1643, 0], ["Rh", "4i", 0, 0, 0.3705], ["Sn", "2b", 0, 0.5, 0.5], ["Sn", "2d", 0.5, 0, 0.5]], "relaxed_in": "r²SCAN", "starting_structure": "a calculated one from the Alexandria database"}, "values": {"sites": {"Sn1": {"isomer_shift_mm_per_s": 1.69, "quadrupole_splitting_mm_per_s": -0.4, "Vzz_1e21_V_per_m2": 4.67, "asymmetry": 0.49, "Vzz_axis": "along b"}, "Sn2": {"isomer_shift_mm_per_s": 1.85, "quadrupole_splitting_mm_per_s": -0.55, "Vzz_1e21_V_per_m2": 6.45, "asymmetry": 0.43, "Vzz_axis": "along b (towards a neighbouring Rh)"}}, "mean_isomer_shift_mm_per_s": 1.77}, "ground_state": {"method": "r²SCAN", "program": "dft", "energy_above_hull_meV_per_atom": 31, "magnetic_order": "none"}, "notes_on_the_results": {"notes": ["By Löwdin's projections, Sn1's valence shell holds 1.39 s and 3.38 p electrons, of which the p orbital along the axis of Vzz holds 1.11 electrons, and the two across it 1.14 each on average; Sn2's valence shell holds 1.37 s and 3.20 p electrons, of which the p orbital along the axis of Vzz holds 1.00 electrons, and the two across it 1.10 each on average. These counts move charge from anions to cations, so they compare only between sites with like neighbours, and to about 0.03 electron. In our tests an imbalance of under 0.2 electron followed the gradient poorly. In a few test crystals an s electron was worth about +3.6 mm/s of shift, and a p electron −0.4."]}, "run_times": {"this_property": ["r²SCAN single point with electric field gradients, 2 runs (18 atoms): 16 s (192 k-points) and 30 s (500 k-points) on 16 vCPUs (AMD EPYC).", "r²SCAN single point (18 atoms, 192 k-points): 26 s on 16 vCPUs (AMD EPYC).", "Together these used 19 vCPU-minutes."]}}